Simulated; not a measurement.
{"material": "amorphous SiO₂/largely crystalline HfO₂ with an oxide layer of 50% Ca and 50% Pb", "family": "dipole layers between amorphous silica and largely crystalline hafnia", "design": {"dopant": "Ca", "codopant": "Pb", "share": 50}, "added_cations_1e14_per_cm2": {"Ca": 3.63, "Pb": 3.63}, "method": "Learned potentials made this structure. NEP89 quenched the two films, and PET-MAD relaxed them, and then, with every mass set to 25 u, melted the middle of the stack at 5000 K, held it at 3200 K for 4.5 ps, cooled it to 1400 K in 9 ps and then to 100 K, and relaxed it. r²SCAN at 500 eV (PAW, Γ point, dipole correction) then relaxed it for up to 12 steps, towards 0.12 eV/Å. Atoms tagged 0 stayed where the potentials put them, and those tagged 2 moved as one body. The undoped stacks' and crystalline oxides' values were calculated beforehand in the DFT code, with the same PAW files. A threshold shift is the vacuum step of a blank, which is the same stack with a layer of HfO₂, less this stack's.", "check_against_measurements": "This method missed its check: for six elements, differences between mean shifts were 0.32 V off, where 0.25 was allowed and predicting no change gives 0.44. That supports a large change's direction, and not its size. The other quantities are unchecked. No measured shift was compared for Ca. No measured shift was compared for Pb.", "limits": "There is no silicon channel, gate metal or fixed charge, and the layer was put at the interface by hand. The potentials have no explicit long-range electrostatics. PET-MAD's energies favour large dipoles more than r²SCAN's do, so it probably exaggerates differences between layers. The slab's free faces can set its gap. The melt's height is fixed by an assumed volume for each oxide, which the added thickness mostly repeats.", "note": "This is one small glass. Its step scatters from glass to glass by 0.6 to 1.2 V, depending on the layer, so only the mean of many is a prediction. A state's shares are as the DFT code divides it among the atoms, and another division would give other shares.", "zero_of_the_shifts": "The blank only adds HfO₂ to HfO₂, which should shift nothing, yet its vacuum step lies 0.26 ± 0.05 V from that of the stack with no layer, for an unknown cause. So the zero of these shifts is unsure by about that much, and those from the blank were mostly more negative than the measured ones.", "threshold_shift_of_all_cells_V": {"mean": -0.841, "standard_error": 0.073, "cells": 128, "mean_from_the_stack_with_no_layer": -0.576}, "r2SCAN": {"vacuum_step_hafnia_less_silica_eV": -0.457, "slab_gap_eV": 3.472, "highest_filled_state_shares": {"O": 0.74, "Si": 0.0, "Hf": 0.03, "Ca": 0.01, "Pb": 0.22}, "lowest_empty_state_shares": {"O": 0.56, "Si": 0.23, "Hf": 0.02, "Ca": 0.01, "Pb": 0.18}, "threshold_shift_V": -1.187, "largest_force_left_eV_per_angstrom": 1.034, "dopants": {"Ca": {"effective_coordination_number": 4.91, "oxygen_bond_angstrom": 2.343, "share_of_its_oxygens_on_Si": 0.31, "share_of_its_oxygens_on_Hf": 0.62}, "Pb": {"effective_coordination_number": 4.67, "oxygen_bond_angstrom": 2.48, "share_of_its_oxygens_on_Si": 0.26, "share_of_its_oxygens_on_Hf": 0.68}}, "Si_O_Si_bridges": 45, "oxygens_on_one_Si": 5, "O_O_bonds": 0}, "structure_from_the_learned_potentials": {"cell_angstrom": [10.5, 10.5, 29.0], "elements": "O O O O O O Si Si Si O O O Si O Si Si Si Si O O O O O Si O O O Si O O Si O O O Si O O O Si O O Si O O O O O Si Si O Si O O O O O Si O O Si O Si O Si Si Si O O Si O O O O Hf Hf O Hf Hf O O Hf O O O Hf O O O O O O O Hf O Hf O O O O O Hf Hf O O O Hf Hf Hf O Hf O Hf O O O Hf O Hf O O O O O Hf O O O O O Hf O O Hf O Hf O O O Hf O O Hf Hf O Ca Ca O O O Pb O O O Ca Pb Pb O Pb O Ca", "tags": "1100110000001101000110000111010110110110110000010000101110000101010101111222211212222121212221212122212221121111211212122121111222121111111122121111111111111111", "positions_angstrom": [[0.845, 5.263, 11.944], [3.087, 5.727, 10.601], [2.245, 6.961, 5.904], [9.739, 0.756, 5.118], [1.807, 1.014, 11.064], [5.664, 10.067, 10.576], [4.377, 3.445, 6.686], [8.325, 4.834, 6.466], [2.793, 5.748, 6.833], [3.972, 4.904, 6.053], [1.731, 2.239, 8.756], [9.006, 8.667, 5.445], [4.814, 8.838, 11.22], [5.465, 7.578, 12.065], [6.05, 4.673, 8.694], [8.627, 1.15, 12.084], [5.438, 9.182, 6.522], [8.047, 7.608, 6.242], [8.058, 1.578, 6.888], [3.743, 2.695, 10.716], [3.937, 8.137, 10.065], [2.16, 9.079, 7.655], [0.265, 2.458, 6.694], [9.608, 6.411, 8.477], [4.755, 3.789, 8.246], [7.041, 3.963, 9.745], [2.956, 6.788, 13.034], [0.633, 10.378, 11.141], [3.973, 8.956, 5.847], [9.508, 6.656, 12.99], [6.451, 1.424, 6.766], [7.553, 2.124, 11.492], [3.189, 4.242, 12.742], [10.213, 9.863, 7.325], [9.721, 5.74, 11.709], [8.57, 4.489, 11.845], [1.187, 9.284, 5.247], [5.508, 6.02, 9.418], [4.279, 3.117, 12.229], [9.506, 5.06, 7.579], [9.546, 6.151, 10.106], [2.462, 5.527, 12.074], [5.422, 9.258, 8.165], [1.712, 4.614, 7.304], [3.032, 2.526, 6.572], [6.487, 8.022, 6.116], [5.645, 2.652, 6.054], [3.99, 6.589, 9.585], [9.346, 2.083, 6.028], [3.34, 6.514, 8.145], [2.411, 8.58, 6.119], [6.914, 4.845, 7.313], [8.581, 0.68, 13.55], [8.411, 7.38, 7.851], [0.644, 9.45, 9.821], [9.678, 0.685, 11.009], [2.751, 1.696, 9.915], [0.404, 7.352, 8.248], [8.251, 6.157, 5.529], [1.647, 2.975, 7.327], [6.047, 0.08, 5.962], [4.288, 7.754, 13.249], [5.942, 1.275, 8.299], [7.221, 3.731, 11.324], [10.173, 9.781, 5.704], [5.179, 0.071, 9.07], [8.738, 3.546, 5.544], [3.647, 0.531, 9.239], [0.667, 8.96, 8.269], [5.776, 3.872, 12.069], [0.779, 9.798, 12.614], [3.872, 9.254, 12.526], [8.934, 1.644, 19.926], [1.957, 4.46, 22.35], [8.954, 4.453, 22.356], [0.205, 0.318, 22.058], [0.21, 7.043, 23.451], [7.162, 8.109, 19.719], [5.475, 9.516, 20.197], [7.208, 5.568, 22.071], [8.937, 0.212, 18.391], [7.208, 0.319, 22.065], [5.46, 5.899, 23.882], [0.19, 3.04, 21.867], [3.706, 1.79, 23.451], [1.965, 9.221, 15.294], [1.955, 0.65, 23.868], [1.894, 4.216, 20.175], [5.454, 3.088, 23.836], [1.95, 8.966, 20.098], [1.965, 8.343, 23.814], [3.724, 8.292, 21.863], [0.202, 1.791, 23.45], [1.842, 5.441, 16.248], [3.715, 7.045, 23.451], [9.256, 0.825, 16.269], [8.961, 8.34, 23.828], [7.082, 6.722, 18.194], [1.961, 5.903, 23.874], [1.949, 3.09, 23.817], [5.461, 9.705, 22.347], [0.046, 8.18, 19.688], [8.957, 0.645, 23.876], [3.71, 0.319, 22.056], [5.465, 8.341, 23.826], [7.236, 2.831, 19.704], [5.574, 0.23, 18.4], [5.46, 4.454, 22.359], [4.227, 9.105, 17.964], [3.683, 2.756, 19.823], [0.178, 3.837, 17.973], [5.417, 5.462, 18.538], [5.452, 0.645, 23.874], [0.201, 1.33, 18.218], [8.835, 6.972, 19.922], [7.204, 1.791, 23.458], [5.406, 1.647, 19.845], [8.956, 9.704, 22.349], [1.847, 1.874, 15.611], [8.963, 5.898, 23.88], [3.714, 3.04, 21.87], [3.666, 3.948, 18.174], [3.712, 5.567, 22.066], [0.14, 2.355, 16.449], [7.224, 1.477, 18.031], [5.435, 4.164, 20.231], [5.121, 5.768, 16.609], [8.948, 3.088, 23.834], [7.202, 3.038, 21.873], [1.959, 9.709, 22.343], [8.908, 9.495, 20.202], [0.207, 5.566, 22.065], [3.829, 8.191, 19.725], [2.075, 1.662, 19.878], [0.261, 2.689, 19.784], [9.007, 4.174, 20.146], [9.491, 3.368, 15.196], [7.21, 9.431, 18.123], [1.874, 5.18, 18.213], [5.44, 6.948, 19.999], [0.204, 8.29, 21.865], [7.213, 7.045, 23.458], [8.863, 5.569, 18.414], [7.214, 8.289, 21.868], [2.665, 0.374, 13.721], [10.331, 5.465, 14.936], [10.27, 9.179, 18.019], [8.955, 6.097, 16.487], [0.412, 6.432, 18.736], [7.66, 2.059, 15.358], [7.174, 4.231, 18.259], [4.897, 7.819, 14.69], [3.3, 6.587, 18.597], [6.854, 6.956, 15.974], [10.387, 9.071, 14.634], [2.194, 10.402, 17.425], [4.273, 1.928, 13.276], [3.873, 3.123, 15.94], [4.284, 1.279, 17.28], [3.37, 7.279, 16.256]]}, "structure_after_r2SCAN": {"cell_angstrom": [10.5, 10.5, 29.0], "elements": "O O O O O O Si Si Si O O O Si O Si Si Si Si O O O O O Si O O O Si O O Si O O O Si O O O Si O O Si O O O O O Si Si O Si O O O O O Si O O Si O Si O Si Si Si O O Si O O O O Hf Hf O Hf Hf O O Hf O O O Hf O O O O O O O Hf O Hf O O O O O Hf Hf O O O Hf Hf Hf O Hf O Hf O O O Hf O Hf O O O O O Hf O O O O O Hf O O Hf O Hf O O O Hf O O Hf Hf O Ca Ca O O O Pb O O O Ca Pb Pb O Pb O Ca", "tags": "1100110000001101000110000111010110110110110000010000101110000101010101111222211212222121212221212122212221121111211212122121111222121111111122121111111111111111", "positions_angstrom": [[0.773, 5.127, 11.756], [3.071, 5.673, 10.545], [2.245, 6.961, 5.904], [9.739, 0.756, 5.118], [1.7, 0.98, 11.014], [5.61, 10.082, 10.588], [4.377, 3.445, 6.686], [8.325, 4.834, 6.466], [2.793, 5.748, 6.833], [3.972, 4.904, 6.053], [1.731, 2.239, 8.756], [9.006, 8.667, 5.445], [4.746, 8.866, 11.248], [5.344, 7.641, 12.194], [6.05, 4.673, 8.694], [8.29, 0.794, 11.865], [5.438, 9.182, 6.522], [8.047, 7.608, 6.242], [8.058, 1.578, 6.888], [3.702, 2.651, 10.657], [3.974, 8.104, 10.057], [2.16, 9.079, 7.655], [0.265, 2.458, 6.694], [9.608, 6.411, 8.477], [4.755, 3.789, 8.246], [7.018, 3.944, 9.742], [2.75, 6.732, 12.917], [0.543, 10.341, 11.139], [3.973, 8.956, 5.847], [9.462, 6.585, 12.855], [6.451, 1.424, 6.766], [7.498, 2.089, 11.433], [3.116, 4.186, 12.662], [10.213, 9.863, 7.325], [9.682, 5.638, 11.603], [8.508, 4.446, 11.843], [1.187, 9.284, 5.247], [5.52, 6.019, 9.421], [4.2, 3.031, 12.179], [9.506, 5.06, 7.579], [9.464, 6.12, 10.058], [2.365, 5.441, 11.973], [5.422, 9.258, 8.165], [1.712, 4.614, 7.304], [3.032, 2.526, 6.572], [6.487, 8.022, 6.116], [5.645, 2.652, 6.054], [3.996, 6.566, 9.581], [9.346, 2.083, 6.028], [3.34, 6.514, 8.145], [2.411, 8.58, 6.119], [6.914, 4.845, 7.313], [7.775, -0.114, 13.006], [8.411, 7.38, 7.851], [0.608, 9.425, 9.801], [9.57, 0.602, 10.983], [2.692, 1.632, 9.918], [0.404, 7.352, 8.248], [8.251, 6.157, 5.529], [1.647, 2.975, 7.327], [6.047, 0.08, 5.962], [3.998, 7.783, 13.195], [5.942, 1.275, 8.299], [7.163, 3.668, 11.32], [10.173, 9.781, 5.704], [5.149, 0.072, 9.066], [8.738, 3.546, 5.544], [3.608, 0.497, 9.206], [0.667, 8.96, 8.269], [5.706, 3.791, 12.053], [0.624, 9.694, 12.574], [3.631, 9.253, 12.42], [7.844, 1.12, 19.423], [0.896, 3.944, 21.827], [7.894, 3.938, 21.833], [-0.855, -0.198, 21.535], [-0.85, 6.527, 22.928], [6.12, 7.616, 19.223], [4.463, 9.004, 19.643], [6.148, 5.053, 21.548], [7.909, -0.31, 17.858], [6.148, -0.196, 21.542], [4.399, 5.384, 23.359], [-0.871, 2.524, 21.344], [2.646, 1.274, 22.928], [1.255, 8.712, 15.154], [0.895, 0.134, 23.345], [0.84, 3.729, 19.644], [4.393, 2.572, 23.312], [0.919, 8.446, 19.57], [0.905, 7.827, 23.291], [2.664, 7.776, 21.34], [-0.859, 1.276, 22.927], [0.937, 4.924, 15.73], [2.654, 6.529, 22.927], [8.293, 0.225, 15.75], [7.9, 7.825, 23.305], [6.07, 6.144, 17.803], [0.9, 5.388, 23.351], [0.888, 2.574, 23.294], [4.4, 9.189, 21.823], [-0.988, 7.659, 19.186], [7.896, 0.129, 23.353], [2.649, -0.196, 21.533], [4.404, 7.826, 23.303], [6.13, 2.26, 19.143], [4.535, -0.322, 17.577], [4.399, 3.938, 21.836], [3.16, 8.56, 17.46], [2.578, 2.276, 19.34], [-0.87, 3.362, 17.424], [4.386, 4.941, 18.043], [4.391, 0.129, 23.351], [-0.893, 0.858, 17.729], [7.823, 6.462, 19.444], [6.144, 1.275, 22.935], [4.201, 1.125, 18.981], [7.895, 9.188, 21.826], [0.834, 1.449, 15.184], [7.903, 5.382, 23.357], [2.654, 2.525, 21.346], [2.635, 3.413, 17.658], [2.652, 5.051, 21.543], [-0.918, 1.818, 15.921], [6.245, 0.926, 17.456], [4.384, 3.609, 19.714], [4.174, 5.306, 16.098], [7.887, 2.572, 23.311], [6.142, 2.522, 21.35], [0.898, 9.193, 21.82], [7.843, 8.976, 19.652], [-0.854, 5.05, 21.542], [2.824, 7.679, 19.23], [0.981, 1.179, 19.39], [-0.84, 2.198, 19.262], [7.963, 3.646, 19.625], [8.433, 2.794, 14.641], [6.182, 8.824, 17.484], [0.849, 4.682, 17.702], [4.401, 6.415, 19.514], [-0.856, 7.775, 21.342], [6.152, 6.529, 22.934], [7.851, 5.032, 17.966], [6.154, 7.774, 21.345], [2.463, 0.015, 14.134], [9.364, 4.915, 14.617], [9.326, 8.693, 17.52], [7.945, 5.62, 16.056], [-0.598, 5.937, 18.222], [6.582, 1.341, 14.824], [6.131, 3.67, 17.745], [4.305, 7.94, 14.727], [2.294, 6.053, 18.1], [5.996, 6.754, 15.728], [9.751, 8.695, 14.165], [1.115, 9.892, 17.157], [4.119, 1.836, 13.209], [2.839, 3.027, 15.364], [3.618, 0.493, 16.009], [2.469, 6.872, 15.787]]}, "run_times": ["melt and quench of 2 cells with the learned potential PET-MAD, 64 runs (160 atoms): 2,418 to 5,605 s each on 4 vCPUs (AMD EPYC, Intel Xeon).", "r²SCAN relaxation, 128 runs (160 atoms): 101 to 1,026 s each on 16 vCPUs (AMD EPYC, Intel Xeon).", "HSE06 single point, 4 runs (160 atoms): 413 to 654 s each on 16 vCPUs (AMD EPYC)."]}